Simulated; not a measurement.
{"formula": "Hf6Co16Ge7", "space_group": "Fm-3m", "property": "Bader charges", "method": {"name": "r²SCAN, with Bader's analysis of the density", "program": "our DFT code", "known_error": "In our tests on over 100 crystals, our DFT code's and VASP's mean charges of an element differed by 0.01 e in the median, and by about 0.3 e at most, in perchlorates, where our DFT code's match a calculation with all the electrons."}, "notes": ["Sites are numbered by element in the order of the structure's list, and are given only where an element's atoms differ by 0.05 e or more.", "A Bader charge is not an oxidation state: in a salt it's usually smaller, and in an alloy it also counts how the atoms share the space.", "Our own script averages the atoms' charges, and gives any maximum of the density on a bond between two like atoms of a non-metal or metalloid to those atoms.", "Electrons between the atoms, as in an electride, count as an atom's unless the density has a maximum there.", "The values leave out spin–orbit coupling.", "The remaining notes are on the crystal's structure and ground state.", "r²SCAN puts the magnetic metals Cr, Fe and Co too low in energy beside many of their compounds, so one that has been made can seem unstable, most of all where that element is among its competing phases.", "r²SCAN can give a metal moments that are too large, or that the real one lacks, and can choose the wrong order."], "structure": {"cell": {"a": 11.497}, "sites": [["Hf", "24e", 0.2932, 0, 0], ["Co", "32f", 0.1202, 0.1202, 0.1202], ["Co", "32f", 0.3267, 0.3267, 0.3267], ["Ge", "4a", 0, 0, 0], ["Ge", "24d", 0, 0.25, 0.25]], "relaxed_in": "r²SCAN", "starting_structure": "a calculated one from the Materials Project"}, "values": {"mean_charges_e": {"Hf": 1.49, "Co": -0.4, "Ge": -0.36}, "charges_of_unlike_sites_e": {"Co1": -0.3, "Co2": -0.5, "Ge1": -0.18, "Ge2": -0.39}, "mean_basin_volumes_Å3": {"Hf": 14.5, "Co": 12.2, "Ge": 13.9}}, "ground_state": {"method": "r²SCAN", "program": "our DFT code", "energy_above_hull_meV_per_atom": 23, "magnetic_order": "antiferromagnetic"}, "run_times": {"this_property": ["Our DFT code, r²SCAN single point with Bader charges (29 atoms, 6×6×6 k-mesh, spin-polarised): 2.3 min on 16 vCPUs (AMD EPYC)."]}}